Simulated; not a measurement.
{"formula": "C8H6CuN8", "space_group": "C2/c", "property": "relaxed structure and formation energy", "method": {"name": "r²SCAN+rVV10", "program": "dft", "known_error": "On molecular and organic crystals with hydrogen in our tests, none with a Hubbard U, it put 14 formation energies 0.1 eV per atom below their measured enthalpies, and made volumes 5% too small, on average. Its competing phases and elements may have used any of our builds. Put on one zero, their energies agreed within 0.13 meV per atom in nine of ten, but about one magnetic run in fifty ended in another state."}, "notes": ["The hull is built from a list of measured and predicted phases of these elements, in the same method. Most of those were relaxed by a learned potential and then loosely by DFT, which in a few left the potential's cell as it was.", "In our tests the cohesive energies of 22 transition metals missed by 0.4 eV per atom on average, and a compound carries its elements' errors in proportion.", "The formation energy leaves out zero-point energy, which matters with so much hydrogen, and in our tests those of compounds rich in N–H bonds lay 0.06 to 0.19 eV per atom below their measured enthalpies.", "An organic compound can lie far above the hull and still keep, since its bonds change only over high barriers.", "The groups are judged by their atoms' distances, and leave out bonds to metals.", "A label such as C1 counts that element's sites, in the structure's order.", "The formation energy is relative to fcc Cu, graphite, N₂ molecules and H₂ molecules.", "Our list of phases has no other structure of this formula, so none was compared.", "Without a U, the gap in r²SCAN+rVV10 of a compound with moments on an open d shell can be several times too narrow.", "r²SCAN+rVV10 can choose the wrong magnetic order, or give one to a crystal that really has none."], "caution": "Some of these results are doubtful; see the notes after them.", "values": {"formation_energy_eV_per_atom": 0.174, "energy_above_hull_meV_per_atom": 328, "cohesive_energy_eV_per_atom": 4.96, "band_gap_eV": 1.85, "gap_is_direct": false, "least_direct_gap_eV": 1.89, "density_g_per_cm3": 1.66, "volume_Å3_per_atom": 12.07, "magnetic_order": "ferromagnetic", "kind_of_order_is_decided_in_this_method": false, "net_moment_μB_per_formula_unit": 1.0, "covalent_groups_of_non_metals_per_formula_unit": {"C4N3": 2, "NH3": 2}, "dimensions_of_bonding": 1, "is_polar": false, "nearest_neighbours_Å": {"N–H": 1.02, "C–N": 1.16, "C–C": 1.39, "Cu–N": 1.96}, "neighbours": {"Cu": "6 N (2 at 1.96, 2 at 2.01 and 2 at 2.39 Å) [CuN₆ octahedron, uneven bonds]", "C1, C2 and C4": "1 N at 1.16 Å and 1 C at 1.39 to 1.40 Å (N–C–C 178 to 179°)", "C3": "3 C (1 at 1.39 and 2 at 1.40 Å)", "N1": "3 H at 1.02 Å and 1 Cu at 2.01 Å", "N2": "1 C at 1.16 Å and 1 Cu at 1.96 Å (C–N–Cu 169°)", "N3": "1 C at 1.16 Å", "N4": "1 C at 1.16 Å and 1 Cu at 2.39 Å (C–N–Cu 152°)", "H1": "1 N at 1.02 Å, facing 1 N at 2.07 Å (N–H···N 174°)", "H2": "1 N at 1.02 Å, facing 1 N at 2.28 Å (N–H···N 149°)", "H3": "1 N at 1.02 Å, facing 1 N at 2.99 Å (N–H···N 157°, beyond van der Waals contact)"}, "lowest_mixture_of_other_formulas": [{"formula": "C3H6N6", "space_group": "P2_1/c", "share_of_atoms": 0.652, "formation_energy_eV_per_atom": -0.23}, {"formula": "C", "share_of_atoms": 0.217}, {"formula": "N2", "space_group": "P4_2/mnm", "share_of_atoms": 0.087, "formation_energy_eV_per_atom": -0.047, "structure_is_from": "the Materials Project"}, {"formula": "Cu", "share_of_atoms": 0.043}], "energy_above_that_mixture_meV_per_atom": 328}, "structure": {"cell": {"a": 12.884, "b": 7.354, "c": 11.743, "beta": 86.58}, "sites": [["Cu", "4a", 0, 0, 0], ["C", "8f", 0.138, 0.2672, 0.3524], ["C", "8f", 0.1615, 0.4603, 0.1876], ["C", "8f", 0.1959, 0.3984, 0.2916], ["C", "8f", 0.2127, 0.0357, 0.6645], ["N", "8f", 0.0534, 0.2255, 0.9191], ["N", "8f", 0.091, 0.1543, 0.401], ["N", "8f", 0.131, 0.5101, 0.1017], ["N", "8f", 0.1363, -0.018, 0.6289], ["H", "8f", 0.0071, 0.3116, 0.5936], ["H", "8f", 0.1035, 0.2936, -0.0322], ["H", "8f", 0.0903, 0.195, 0.8426]], "relaxed_in": "r²SCAN+rVV10", "before_relaxation": {"source": "a calculated one from the Materials Cloud three-dimensional crystals database, as copied in the data set Massive Atomic Diversity", "space_group": "C2/c", "cell": {"a": 12.928, "b": 7.223, "c": 13.135, "beta": 91.28}, "sites": [["Cu", "4a", 0, 0, 0], ["C", "8f", 0.1365, 0.2389, 0.3602], ["C", "8f", 0.1459, 0.4358, 0.2122], ["C", "8f", 0.1886, 0.3727, 0.3046], ["C", "8f", 0.2162, 0.0587, 0.6583], ["N", "8f", 0.0487, 0.2473, 0.9531], ["N", "8f", 0.0942, 0.1242, 0.4062], ["N", "8f", 0.1099, 0.4885, 0.1348], ["N", "8f", 0.137, 0.0018, 0.6268], ["H", "8f", 0.0101, 0.3248, 0.5807], ["H", "8f", 0.0787, 0.3225, 0.014], ["H", "8f", 0.1057, 0.2282, 0.9012]]}}, "notes_on_the_results": {"notes": ["DFT reaches this structure both by itself and after a learned potential has taken the relaxation's first steps. No distortion of lower symmetry was looked for, except any that an order of spins or orbitals brings, so the crystal may be unstable against one.", "The lowest orders that were compared lie within 1 meV per magnetic atom of each other, so in this method the crystal would order only below about 10 K, if at all, unless other pairs of spins couple more strongly.", "The crystal's relaxation moved far from the starting structure.", "The strongest bonds, judged by their lengths, form chains, and the shortest contact between those is N–H at 2.07 Å. Between atoms other than H it is N–N at 3.09 Å.", "The magnetic order is undecided, since the lowest states are too close to rank with confidence.", "The band gap runs from the top of the valence bands at the zone-boundary point k = (1, 0, 0) in the majority spin to the bottom of the conduction bands at the zone-boundary point k = (0.5, 0.5, 0.5) in the other. The least direct gap within one spin lies at the zone-boundary point k = (0.5, 0.5, 0.5). Here k is in the reciprocal axes of the conventional cell."]}, "run_times": {"relaxation_and_ground_state": ["The learned potential PET-MAD, first guess at the structure, which DFT may not use (46 atoms): 33 s on 4 vCPUs (AMD EPYC).", "r²SCAN+rVV10 single point, 20 runs: from 6 s (46 atoms, 18 k-points, light settings) to 37 s (92 atoms, 36 k-points, spin-polarised, light settings) on 16 vCPUs (AMD EPYC), summing to 5.7 min.", "r²SCAN+rVV10 relaxation, 8 runs (46 atoms, spin-polarised): from 9 s (18 k-points, 2 steps) to 61 s (16 k-points, 13 steps) on 16 vCPUs (AMD EPYC), summing to 4.2 min.", "r²SCAN+rVV10 single point with band energies, 3 runs (46 atoms, 75 k-points, spin-polarised): from 27 s (bands at 15 k-points) to 38 s (bands at 43 k-points) on 16 vCPUs (AMD EPYC), summing to 1.7 min.", "Together these used 3.1 vCPU-hours."]}}